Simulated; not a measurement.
{"formula": "Ag2Cr2SiS6", "space_group": "C2/m", "property": "magnetocrystalline anisotropy and orbital moments", "method": {"name": "r²SCAN with spin–orbit coupling, in the projected form, by second variation", "program": "dft", "known_error": "On insulators with first-row d³ or high-spin d⁵ ions in our tests, it missed the measured anisotropy by up to 0.35 meV per magnetic atom. On eight of those in the DFT code, second variation missed by up to 0.13 meV, which was half of that crystal's measured value, and gave the wrong sign for one with a tiny anisotropy. r²SCAN has no unique form for spins that can tilt. On 60 random magnets with small cells, in the DFT code but with older PAW data and coarser k-meshes, the spin–orbit part in its multicollinear form, which we trust less, differed from the projected form's by a median of 21%, and had the other sign for 6. In the projected form, second variation came within 10% of self-consistent runs for 56 of the 58 of those that had both."}, "notes": ["In the calculated order, spins are opposed in all of the Cr–Cr pairs at 3.26 Å and in none at 3.54 Å. The real crystal's pattern can be another.", "The anisotropy is for 0 K, and includes the dipolar energy. We haven't tested the orbital moments against measurements.", "An element's sites are numbered as they come in the structure.", "The remaining notes are on the crystal's structure and ground state.", "r²SCAN can choose the wrong magnetic order, or give one to a crystal that really has none."], "caution": "Some of these results are doubtful; see the notes after them.", "values": {"anisotropy_constant_MJ_per_m3": 0.014, "anisotropy_energy_meV_per_magnetic_atom": 0.0098, "easy_axis": "[1 0 −0.12]", "hard_axis": "[0.29 0 1]", "direction_is_clear_of_the_known_error": false, "orbital_moments_μB": {"spins along [1 0 −0.12]": {"Cr": -0.016}, "spins along b": {"Cr": -0.018}}}, "structure": {"cell": {"a": 6.023, "b": 10.257, "c": 7.147, "beta": 96.22}, "sites": [["Ag", "4g", 0, 0.1526, 0], ["Cr", "4h", 0, 0.3411, 0.5], ["Si", "2c", 0, 0, 0.5], ["S", "4i", 0.3366, 0, 0.6859], ["S", "8j", 0.1392, 0.1627, 0.323]], "relaxed_in": "r²SCAN", "starting_structure": "a calculated one from the Alexandria database"}, "ground_state": {"method": "r²SCAN", "program": "dft", "energy_above_hull_meV_per_atom": 35, "magnetic_order": "antiferromagnetic"}, "notes_on_the_results": {"notes": ["Spin–orbit coupling is added to the collinear state by second variation. In r²SCAN the spin moments within atomic spheres are Cr ±2.66, S2 ±0.05 μB. Without spin–orbit coupling, and on a rough k-mesh, the gap is about 1.9 eV.", "The easiest direction comes out as [1 0 −0.12]. Spins along b cost 0.0098 meV per magnetic atom more, and along [0.29 0 1], the hardest, 0.0450. The barrier between the first two is K = 0.0144 MJ/m³. K is less than semilocal functionals usually miss by in an insulator, so which direction is easier isn't settled.", "In meV per magnetic atom, the energy along b less that along [1 0 −0.12] is made of −0.031 from spin–orbit coupling in second variation and +0.040 from the dipolar fields between the atoms (without a sample's shape). Half the change in each element's spin–orbit energy is Ag −0.005, Cr −0.025, Si +0.000, S −0.001. That splits what two elements cause together equally between them, and would add up to the first part if second order were exact.", "Orbital moments are means over a site's atoms, projected on orthogonalised (Löwdin) atomic orbitals, in second variation, and positive where parallel to the atom's spin.", "The dipolar part is summed over the spin density of the run without spin–orbit coupling. It leaves out each atom's field on itself, taking an atom to be all the points that lie nearest to it. With touching spheres as the atoms, it would be +0.039 meV per magnetic atom, in place of +0.040.", "In its projected form, r²SCAN sees the spin density only along the direction that is being tested, so a tilt of the spins away from that direction has no exchange field.", "The finest k-mesh has 240 points, with a smearing of 0.05 eV. The directions are compared by their free energies at that smearing. The PAW data and the cutoff, of 528 eV, are the defaults of the DFT code.", "The remaining notes are on the crystal's structure and ground state.", "Without a U, the gap in r²SCAN of a compound with moments on an open d shell can be several times too narrow."]}, "run_times": {"this_property": ["r²SCAN single point (22 atoms, 30 k-points, spin-polarised): 20 s on 8 vCPUs (Intel Xeon).", "NumPy and SciPy, dipolar sum over the spin density: 17 s on 8 vCPUs (Intel Xeon).", "r²SCAN single point with force-theorem magnetic anisotropy, continued from the converged state, 2 runs (22 atoms, 30 k-points, spin-polarised): 58 s and 2.8 min (240-point k-mesh for the non-self-consistent bands) on 8 vCPUs (Intel Xeon).", "Together these used 35 vCPU-minutes."]}}